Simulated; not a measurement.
{"formula": "Sr2GaMoO6", "space_group": "P2_1/c", "property": "electric field gradients and quadrupole couplings", "method": {"name": "r²SCAN+U (U = 2.7 eV on Mo)", "program": "dft", "known_error": "In our tests on 74 crystals, none a known magnet or with a U, 83 quadrupole couplings lay typically 10% from the measured ones, but small ones can be far off, and in four salts with nearly degenerate d orbitals Fe's Mössbauer splittings were mostly 1.6 to 3 times too large."}, "notes": ["The gradients are for atoms at rest. Vzz is the tensor's principal value of largest size. A coupling is the size of eQVzz/h, for the isotope's tabulated quadrupole moment Q (Stone, IAEA, INDC(NDS)-0833, 2021). A site's number counts its element's sites in the structure's order.", "The gradients are those of the magnetic state, whose order, uneven filling of the orbitals or slight distortion can give a site a gradient or an asymmetry that the structure's symmetry forbids. Where it makes a site's atoms differ, the largest is given. An NQR line leaves out the hyperfine field of that order, which would split it.", "The remaining notes are on the crystal's structure and ground state.", "The crystal's structure is within 0.1 Å of space group C2/m.", "The gap in r²SCAN+U may be too narrow, but a U on Mo or W can also open a gap in a crystal that is really a metal.", "r²SCAN+U can choose the wrong magnetic order, or give one to a crystal that really has none.", "A U can give moments to a compound with one d electron that really has none, as it does the metal SrVO₃, and VO₂, whose ions really pair."], "caution": "The crystal's structure or ground state is in some doubt; see the notes after the results.", "structure": {"cell": {"a": 5.56, "b": 5.528, "c": 9.641, "beta": 125.19}, "sites": [["Sr", "4e", 0.249, 0.0004, 0.7496], ["Ga", "2a", 0, 0, 0], ["Mo", "2d", 0.5, 0, 0.5], ["O", "4e", 0.2235, 0.253, 0.4773], ["O", "4e", 0.2398, 0.7567, 0.4812], ["O", "4e", 0.2883, -0.0014, 0.2477]], "relaxed_in": "r²SCAN+U (U = 2.7 eV on Mo)", "starting_structure": "a calculated one from the Alexandria database"}, "values": {"sites": {"Sr": {"Vzz_1e21_V_per_m2": 2.42, "asymmetry": 0.73, "isotope": "87Sr", "quadrupole_coupling_size_MHz": 17.8, "highest_NQR_line_MHz": 2.84}, "Ga": {"Vzz_1e21_V_per_m2": 4.68, "asymmetry": 0.31, "Vzz_axis": "towards a neighbouring O", "isotope": "69Ga", "quadrupole_coupling_size_MHz": 19.4, "highest_NQR_line_MHz": 9.84}, "Mo": {"Vzz_1e21_V_per_m2": 6.83, "asymmetry": 0.11, "isotope": "95Mo", "quadrupole_coupling_size_MHz": 3.63, "highest_NQR_line_MHz": 1.09}, "O1": {"Vzz_1e21_V_per_m2": 6.31, "asymmetry": 0.53, "isotope": "17O", "quadrupole_coupling_size_MHz": 3.91, "highest_NQR_line_MHz": 1.12}, "O2": {"Vzz_1e21_V_per_m2": 2.97, "asymmetry": 0.09, "isotope": "17O", "quadrupole_coupling_size_MHz": 1.84, "highest_NQR_line_MHz": 0.55}, "O3": {"Vzz_1e21_V_per_m2": 6.25, "asymmetry": 0.42, "isotope": "17O", "quadrupole_coupling_size_MHz": 3.87, "highest_NQR_line_MHz": 1.12}}}, "ground_state": {"method": "r²SCAN+U", "program": "dft", "energy_above_hull_meV_per_atom": 15, "magnetic_order": "ferromagnetic"}, "notes_on_the_results": {"notes": ["By Löwdin's projections, Ga's p orbital along the axis of Vzz holds 0.44 electrons, and the two across it 0.46 each on average. These counts move charge from anions to cations, so they compare only between sites with like neighbours, and to about 0.03 electron. In our tests an imbalance of under 0.2 electron followed the gradient poorly.", "The remaining notes are on the crystal's structure and ground state.", "The electrons with a U may settle in several states, and this is the lowest that a search found in this cell."]}, "run_times": {"this_property": ["r²SCAN+U single point with electric field gradients (20 atoms, 192 k-points, spin-polarised): 40 s on 16 vCPUs (AMD EPYC).", "r²SCAN+U single point (20 atoms, 192 k-points, spin-polarised): 48 s on 16 vCPUs (AMD EPYC).", "Together these used 23 vCPU-minutes."]}}